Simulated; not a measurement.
{"formula": "K2MgHfTe4", "space_group": "P2/m", "property": "effective masses", "method": {"name": "r²SCAN+rVV10 without spin–orbit coupling or phonons, as the bare bands' conductivity masses, averaged over each edge's carriers at 300 K", "program": "The DFT code and BoltzTraP2 26.3.1", "known_error": "In our tests against HSE06 with spin–orbit coupling, r²SCAN's mean masses were 8% off for the electrons of 12 semiconductors and 13% off for the holes of nine, which were mostly too light."}, "notes": ["A carrier's mass is the harmonic mean over directions.", "The distance to the next band is the least at one k-point, among the states within 0.1 eV of the edge.", "Spin–orbit coupling on its heavy atoms can change the masses markedly.", "Values are capped at 50 mₑ. A heavier mass is only rough, and the interpolation's noise can make it far too light.", "The remaining notes are on the crystal's structure and ground state.", "Without spin–orbit coupling, a narrow gap in r²SCAN+rVV10 of a compound of Sb, Te, Hg or Tl can be too wide as well as too narrow.", "With spin–orbit coupling a gap in r²SCAN+rVV10 is usually too narrow, so it needn't be nearer the real one than the gap without."], "values": {"electron_mass_mₑ": 0.44, "electron_masses_by_direction_mₑ": {"along b": 0.16, "along [101]": 1.2, "at 7° from [10−1]": "over 50"}, "electron_density_of_states_mass_mₑ": 1.6, "effective_density_of_conduction_states_at_300_K_per_cm3": 4.9e+19, "conduction_bottom_at": "Γ", "distance_to_the_next_conduction_band_eV": 0.94, "hole_mass_mₑ": 0.55, "hole_masses_by_direction_mₑ": {"along b": 0.22, "at 9° from a": 1.4, "at 9° from the normal to the ab plane": 3.7}, "hole_density_of_states_mass_mₑ": 1.3, "effective_density_of_valence_states_at_300_K_per_cm3": 3.6e+19, "valence_top_at": "Γ", "distance_to_the_next_valence_band_eV": 0.01}, "structure": {"cell": {"a": 7.467, "b": 4.255, "c": 8.416, "beta": 107.1}, "sites": [["K", "1a", 0, 0, 0], ["K", "1e", 0.5, 0.5, 0], ["Mg", "1f", 0, 0.5, 0.5], ["Hf", "1g", 0.5, 0, 0.5], ["Te", "2m", 0.2396, 0, 0.6964], ["Te", "2n", 0.2747, 0.5, 0.2983]], "relaxed_in": "r²SCAN+rVV10", "starting_structure": "a calculated one from the Alexandria database"}, "ground_state": {"method": "r²SCAN+rVV10", "program": "dft", "energy_above_hull_meV_per_atom": 4, "magnetic_order": "none"}, "notes_on_the_results": {"notes": ["Electrons, whose edge lies at Γ: 0.16 mₑ along b, 1.25 along [101] and 68 at 7° from [10−1], with a harmonic mean of 0.44. Their density-of-states mass, with all bands and valleys, is 1.56 mₑ. At the edge's own wavevector, the next band lies 1.04 eV higher. Among the states within 0.1 eV of the edge, that vertical distance falls to about 0.94 eV."]}, "run_times": {"this_property": ["r²SCAN+rVV10 single point with band energies, 6 runs (8 atoms, 96 k-points): from 7 s (bands at 142 k-points) to 22 s (bands at 320 k-points) on 16 vCPUs (Intel Xeon), summing to 77 s.", "BoltzTraP2, band interpolation and Boltzmann transport (8 atoms, 4 bands, 693 irreducible k-points): 27 s on 4 vCPUs (AMD EPYC).", "Together these used 22 vCPU-minutes."]}}